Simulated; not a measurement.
{"formula": "SrMgRuGa2", "space_group": "P4/mmm", "property": "Mössbauer parameters", "of": {"nucleus": "99Ru"}, "method": {"name": "r²SCAN", "program": "dft", "known_error": "In our tests its isomer shifts missed 11 measured ones by 0.06 mm/s on average, of a range of 1.9."}, "notes": ["The parameters are for atoms at rest. Velocities are for the γ ray of 89.4 keV. The coupling is eQVzz, for the excited level's tabulated quadrupole moment Q of +231 mb (Stone, IAEA, INDC(NDS)-0833, 2021).", "The isomer shift is against Ru metal, from the density at the nucleus by a straight line that is fitted to the measured shifts of 11 sites. Four of those are complex ions, which we calculated in salts of our own choice. We haven't compared this nucleus's calculated couplings with measured ones."], "structure": {"cell": {"a": 4.812, "c": 4.931}, "sites": [["Sr", "1a", 0, 0, 0], ["Mg", "1c", 0.5, 0.5, 0], ["Ru", "1d", 0.5, 0.5, 0.5], ["Ga", "2e", 0, 0.5, 0.5]], "relaxed_in": "r²SCAN", "starting_structure": "a calculated one from the Alexandria database"}, "values": {"sites": {"Ru": {"isomer_shift_mm_per_s": -0.21, "quadrupole_coupling_mm_per_s": 0.26, "Vzz_1e21_V_per_m2": 3.37, "asymmetry": 0, "Vzz_axis": "along c (towards a neighbouring Mg)"}}}, "ground_state": {"method": "r²SCAN", "program": "dft", "energy_above_hull_meV_per_atom": 30, "magnetic_order": "none"}, "notes_on_the_results": {"notes": ["By Löwdin's projections, Ru's d orbitals hold 7.74 electrons, and dxy + dx²−y² − (dxz + dyz)/2 − dz² is −0.38, with z along the axis of Vzz. These counts move charge from anions to cations, so they compare only between sites with like neighbours, and to about 0.03 electron. A positive imbalance makes Vzz more positive, but uneven p orbitals, which aren't counted, often outweigh it."]}, "run_times": {"this_property": ["r²SCAN single point with electric field gradients, 2 runs (5 atoms): 16 s (1,600 k-points) and 28 s (3,528 k-points) on 4 vCPUs (AMD EPYC).", "r²SCAN single point (5 atoms, 700 k-points): 12 s on 4 vCPUs (AMD EPYC).", "Together these used 3.7 vCPU-minutes."]}}